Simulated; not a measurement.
{"series": "Exchange of hydroxide, oxide or water for C₃H₆O₃, to give Ta(V) with 1 × L-lactate, at a net charge of q", "what_changes": "the net charge q, by protons", "about": "These values are gathered from the members' own records, and the series may have further members that aren't given here. A pair of members is compared in the methods that have both. The methods disagree on it if two put it in opposite orders, each by more than any stated margin, and it's otherwise too close to tell if one is within that margin. Signs are counted likewise. A percentage is null where the mean size is within the margin. Agreement between methods doesn't show that they're right.", "quantities": [{"quantity": "log₁₀ K of exchange, with 12 outer waters", "methods_and_checks": ["Single points in def2-TZVPD and SMD water, with any CCSD(T) in a local approximation (DLPNO) and near its basis limit, on B3LYP-D4's structures and vibrations of the lowest forms that a learned potential proposed, at 25 °C. Any CCSD(T) has ωB97M-V's outer waters. All methods share their arrangements, which scatter by about 6 kJ/mol a solute, so small differences between members may be chance. We found too few measured constants of this sort to check it. As a rough guide, this is the check of our binding constants. Against 553 binding constants that were measured, or follow from measured constants, ωB97M-V's values with 12 outer waters were 2.5 powers of ten off on average (50% of their mean size), with a mean error of +1.8.", "The local approximation can err more for a metal's oxo ions than for other species. On seven such reactions it was within 0.04 eV of canonical CCSD(T) for four, and off by 1.0, 2.2 and 2.3 powers of ten for the rest, the last being for HMnO₄'s pKa with no outer waters, which it puts at −2.0 against the canonical −4.3 (about 50% off)."], "members": [{"member": "q = 0", "note": "[TaO(OH)₃(H₂O)₂] + C₃H₆O₃ ⇌ [Ta(C₃H₄O₃)(OH)₃(H₂O)] + 2 H₂O.", "ωB97M-V": 7.8, "r²SCAN-D4": 8.5}, {"member": "q = −1", "note": "[TaO(OH)₄(H₂O)]⁻ + C₃H₆O₃ ⇌ [Ta(C₃H₄O₃)(OH)₄]⁻ + 2 H₂O.", "ωB97M-V": 9.9, "PBE0-D3(BJ)": 11.5, "r²SCAN-D4": 10.1}]}, {"quantity": "log₁₀ K of exchange, with no outer waters", "methods_and_checks": ["Single points in def2-TZVPD and SMD water, with any CCSD(T) in a local approximation (DLPNO) and near its basis limit, on B3LYP-D4's structures and vibrations of the lowest forms that a learned potential proposed, at 25 °C. Each species' form was chosen by ωB97M-V, allowing for outer waters, and so needn't be its lowest without them, or in another method. We found too few measured constants of this sort to check it. As a rough guide, this is the check of our binding constants. Against 553 binding constants that were measured, or follow from measured constants, ωB97M-V's values with no outer waters were 9.3 powers of ten off on average (185% of their mean size), with a mean error of +9.3.", "The local approximation can err more for a metal's oxo ions than for other species. On seven such reactions it was within 0.04 eV of canonical CCSD(T) for four, and off by 1.0, 2.2 and 2.3 powers of ten for the rest, the last being for HMnO₄'s pKa with no outer waters, which it puts at −2.0 against the canonical −4.3 (about 50% off)."], "members": [{"member": "q = 0", "note": "[TaO(OH)₃(H₂O)₂] + C₃H₆O₃ ⇌ [Ta(C₃H₄O₃)(OH)₃(H₂O)] + 2 H₂O.", "ωB97M-V": 10.0, "PBE0-D3(BJ)": 10.3, "r²SCAN-D4": 10.0, "LC-ωPBE-D3(BJ)": 10.9}, {"member": "q = −1", "note": "[TaO(OH)₄(H₂O)]⁻ + C₃H₆O₃ ⇌ [Ta(C₃H₄O₃)(OH)₄]⁻ + 2 H₂O.", "ωB97M-V": 12.1, "PBE0-D3(BJ)": 12.3, "r²SCAN-D4": 12.3, "LC-ωPBE-D3(BJ)": 13.0}]}, {"quantity": "the product's shortest bond from the centre to that ligand, in Å", "methods_and_checks": ["B3LYP-D4 in C-PCM water, with no outer waters. Each species' form was chosen by ωB97M-V, allowing for outer waters, and so needn't be its lowest without them, or in another method."], "members": [{"member": "q = 0", "note": "In [Ta(C₃H₄O₃)(OH)₃(H₂O)].", "B3LYP-D4": 1.945}, {"member": "q = −1", "note": "In [Ta(C₃H₄O₃)(OH)₄]⁻.", "B3LYP-D4": 1.965}]}]}